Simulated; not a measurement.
{"formula": "PbMoO4", "space_group": "I4_1/a", "property": "Bader charges", "method": {"name": "r²SCAN, with Bader's analysis of the density", "program": "our DFT code", "known_error": "In our tests on over 100 crystals, our DFT code's and VASP's mean charges of an element differed by 0.01 e in the median, and by about 0.3 e at most, in perchlorates, where our DFT code's match a calculation with all the electrons."}, "notes": ["A Bader charge is not an oxidation state: in a salt it's usually smaller, and in an alloy it also counts how the atoms share the space.", "Our own script averages the atoms' charges, and gives any maximum of the density on a bond between two like atoms of a non-metal or metalloid to those atoms.", "The values leave out spin–orbit coupling.", "The remaining notes are on the crystal's structure and ground state.", "The gap in r²SCAN is typically 20 to 30% too narrow, by our tests.", "With spin–orbit coupling a gap in r²SCAN is usually too narrow, so it needn't be nearer the real one than the gap without."], "caution": "The crystal's structure or ground state is in some doubt; see the notes after the results.", "structure": {"origin_choice": 2, "cell": {"a": 5.455, "c": 12.065}, "sites": [["Pb", "4a", 0, 0.25, 0.125], ["Mo", "4b", 0, 0.25, 0.625], ["O", "16f", 0.1385, 0.0166, 0.7063]], "relaxed_in": "r²SCAN", "starting_structure": "a measured one from the Crystallography Open Database"}, "values": {"mean_charges_e": {"Pb": 1.56, "Mo": 2.73, "O": -1.07}, "mean_basin_volumes_Å3": {"Pb": 20.2, "Mo": 10.2, "O": 14.8}}, "ground_state": {"method": "r²SCAN", "program": "our DFT code", "energy_above_hull_meV_per_atom": 0, "magnetic_order": "none"}, "notes_on_the_results": {"notes": ["The remaining notes are on the crystal's structure and ground state.", "Learned potentials relaxed some other structures of this formula and put them higher, and DFT didn't calculate them, so one may still be lower."]}, "run_times": {"this_property": ["Our DFT code, r²SCAN single point with Bader charges (12 atoms, 200 k-points): 13 s on 4 vCPUs (AMD EPYC)."]}}